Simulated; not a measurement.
{"formula": "Hf2NiRuSb2", "space_group": "I-42d", "property": "dielectric response", "method": {"name": "r²SCAN perturbation theory, at 0 K", "program": "dft"}, "notes": ["In our tests on crystals that have gaps under 1.5 eV and no Pb or Bi, the electronic permittivity was up to 40% off.", "The indices and the reflectance, at normal incidence, hold well below the gap and above the vibrations, and the polarisability is by Clausius and Mossotti's relation. A single permittivity is a mean over directions, and the single index and the reflectance follow from the mean electronic permittivity. The principal indices are listed lowest first, and the birefringence is their spread.", "Tensors have x along a and y in the plane of a and b, and a Born tensor is that of the atom at its site's listed position, with a row for each direction of the field.", "The listed frequencies are harmonic, at Γ and transverse, with each degenerate set given once. Stability away from Γ wasn't calculated.", "The static permittivity is for a cell that keeps its shape, so it leaves out any part from a piezoelectric strain.", "The values leave out spin–orbit coupling."], "caution": "Some of these results are doubtful; see the notes after them.", "structure": {"cell": {"a": 6.184, "c": 12.343}, "sites": [["Hf", "8d", 0.2479, 0.25, 0.125], ["Ni", "4a", 0, 0, 0], ["Ru", "4b", 0, 0, 0.5], ["Sb", "8d", 0.7551, 0.25, 0.125]], "relaxed_in": "r²SCAN", "starting_structure": "a calculated one from the Open Quantum Materials Database"}, "values": {"static_permittivity": 23.9, "electronic_permittivity": 17.0, "ionic_permittivity": 6.92, "refractive_index": 4.12, "principal_refractive_indices": [4.115, 4.115, 4.126], "birefringence": 0.011, "reflectance_below_the_gap": 0.371, "electronic_polarisability_Å3_per_formula_unit": 23.7, "static_permittivity_tensor": [[23.8, 0, 0], [0, 23.8, 0], [0, 0, 24.1]], "electronic_permittivity_tensor": [[16.9, 0, 0], [0, 16.9, 0], [0, 0, 17.0]], "born_charges_e": [{"site": "Hf", "mean": 3.11, "tensor": [[2.98, 0, 0], [0, 3.18, -0.14], [0, -0.45, 3.17]]}, {"site": "Ni", "mean": -3.41, "tensor": [[-3.43, 0.14, 0], [-0.14, -3.43, 0], [0, 0, -3.36]]}, {"site": "Ru", "mean": -6.23, "tensor": [[-6.2, -0.2, 0], [0.2, -6.2, 0], [0, 0, -6.31]]}, {"site": "Sb", "mean": 1.71, "tensor": [[1.81, 0, 0], [0, 1.66, -0.14], [0, -0.25, 1.67]]}], "infrared_active_frequencies_cm-1": [100, 102, 132, 147, 153, 154, 167, 168, 198, 205, 209, 213, 216, 225], "permittivity_that_each_adds": [0.02, 0.0, 0.0, 0.03, 0.04, 0.0, 0.31, 0.25, 0.05, 0.01, 0.24, 3.17, 1.82, 0.96], "other_optical_frequencies_cm-1": [81, 99, 101, 112, 154, 185, 195, 206, 210, 231], "highest_polar_longitudinal_frequency_cm-1": 254}, "ground_state": {"method": "r²SCAN", "program": "dft", "energy_above_hull_meV_per_atom": 0, "magnetic_order": "none"}, "notes_on_the_results": {"notes": ["The k-mesh may be coarse for the vibrations. It wasn't refined further, since a small error in their forces would change the static permittivity by under 4%.", "The least direct gap is only 0.88 eV in r²SCAN, whose gaps are usually too narrow, so the electronic permittivity and the figures that grow with it may be too large. In our tests r²SCAN's ε∞ was 7% above measurement in GaAs, but 29% in Cu₂O, whose band edge has d states.", "Of the 6.92 that the ions add to the mean permittivity, 3.17 comes from the vibration at 213 cm⁻¹ (kinetic energy 60% Ni, 21% Ru and 14% Sb), 1.82 from that at 216 cm⁻¹ (55% Ru, 26% Sb and 11% Ni) and 0.96 from that at 225 cm⁻¹ (67% Ru, 20% Sb and 11% Ni). The lowest vibration that adds 0.1 or more is at 167 cm⁻¹ (50% Sb and 46% Hf), and adds 0.31. The polar vibrations' mean frequency, weighted by what each adds and taken over inverse squares, is 210 cm⁻¹.", "The lowest optical vibration's kinetic energy is 63% Hf and 37% Sb, and the highest one's 71% Ru and 26% Ni.", "The remaining notes are on the crystal's structure and ground state.", "Without spin–orbit coupling, a narrow gap in r²SCAN of a compound of Sb, Te, Hg or Tl can be too wide as well as too narrow."], "on_the_method": {"known_error": "In our tests against measurements, in r²SCAN, electronic permittivities over 5, in transition metals' compounds, were typically 16% too high (12 crystals), and static ones from 20 to 40 were 16% off (20, mostly measured at room temperature)."}}, "run_times": {"this_property": ["r²SCAN DFPT Γ-point phonons, permittivity and Born charges with their ground state (12 atoms, 5×5×5 k-mesh, further k-points of its own for the field's response): 3.4 min on 16 vCPUs (Intel Xeon)."]}}